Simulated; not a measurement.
{"formula": "K3Mg2VF9", "space_group": "P-3m1", "property": "magnetic ground state among collinear orders", "method": {"name": "r²SCAN+U (U = 1 eV on V)", "program": "dft", "known_error": "On oxides and halides with a U in our tests, it told rightly whether a magnet has a net moment or is an antiferromagnet in 158 of 184, missed measured ordered moments by 0.3 μB on average, and gave an order to 10 of 11 that really have none. Its competing phases and elements may have used any of our builds. Put on one zero, their energies agreed within 0.13 meV per atom in nine of ten, but about one magnetic run in fifty ended in another state."}, "notes": ["The moments are spins alone, and a site's is that within a sphere whose radius is about 0.4 of its atom's shortest bond.", "In our tests on five chlorides and bromides, the gap in r²SCAN with a U was up to 1.5 eV too narrow. We have tested no fluoride, whose gap may be several eV too narrow."], "caution": "Some of these results are doubtful; see the notes after them.", "structure": {"cell": {"a": 5.696, "c": 6.987}, "sites": [["K", "1a", 0, 0, 0], ["K", "2d", "1/3", "2/3", 0.3359], ["Mg", "2d", "1/3", "2/3", 0.8396], ["V", "1b", 0, 0, 0.5], ["F", "3e", 0.5, 0, 0], ["F", "6i", 0.1708, 0.8292, 0.6731]], "relaxed_in": "r²SCAN+U (U = 1 eV on V)", "starting_structure": "a calculated one from the Alexandria database"}, "values": {"magnetic_order": "ferromagnetic", "kind_of_order_is_decided_in_this_method": false, "net_moment_μB_per_formula_unit": 3.0, "magnetisation_T": 0.18, "site_moments_μB": {"V": 2.27}, "list_of_orders": [{"order": "spins opposed in 2/3 of the V–V pairs at 5.70 Å and all at 6.99 Å", "energy_meV_per_magnetic_atom": -0.1}, {"order": "spins opposed in 2/3 of the V–V pairs at 5.70 Å and none at 6.99 Å", "energy_meV_per_magnetic_atom": -0.1}, {"order": "spins opposed in none of the V–V pairs at 5.70 Å and all at 6.99 Å", "energy_meV_per_magnetic_atom": 0.0}, {"order": "parallel spins", "energy_meV_per_magnetic_atom": 0}]}, "ground_state": {"method": "r²SCAN+U", "program": "dft", "energy_above_hull_meV_per_atom": 0}, "notes_on_the_results": {"notes": ["By their coarse meshes of k-points, the list's energies can be several meV off.", "The lowest orders that were compared lie within 1 meV per magnetic atom of each other, so in this method the crystal would order only below about 10 K, if at all, unless other pairs of spins couple more strongly.", "The magnetic order is undecided, since the lowest states are too close to rank with confidence. One of them has opposed spins and no net moment, and the values are for another.", "No state is clearly lower than this one, of those found from five collinear starts. The list's distances and energies, per V, are from rougher runs with fewer k-points, on the structure relaxed from parallel spins. With the full k-points, and relaxed only where that promised a gain, the best other state lies 0.1 meV per V lower. That is so slight that parallel spins are shown by convention. The gap depends on the order: in r²SCAN+U and on the same k-points, another state, with opposed spins and no net moment, has a gap that is 0.09 eV wider. The list leaves out the state without moments, which lies at +3359."]}}